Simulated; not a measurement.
{"series": "Loss of a proton from Ge(IV) with n × catecholate, at a net charge of 0", "what_changes": "the number of ligands, n", "about": "These values are gathered from the members' own records, and the series may have further members that aren't given here. A pair of members is compared in the methods that have both. The methods disagree on it if two put it in opposite orders, each by more than any stated margin, and it's otherwise too close to tell if one is within that margin. Signs are counted likewise. A percentage is null where the mean size is within the margin. Agreement between methods doesn't show that they're right.", "quantities": [{"quantity": "pKa, with 12 outer waters", "methods_and_checks": ["Single points in def2-TZVPD and SMD water, with any CCSD(T) in a local approximation (DLPNO) and near its basis limit, on B3LYP-D4's structures and vibrations of the lowest forms that a learned potential proposed, at 25 °C. Any CCSD(T) has ωB97M-V's outer waters. All methods share their arrangements, which scatter by about 6 kJ/mol a solute, so small differences between members may be chance. Against 183 pKa values of complexes and oxoacids that were measured, or follow from measured constants, ωB97M-V's values with 12 outer waters were 1.6 powers of ten off on average (26% of their mean size), with a mean error of −0.3. The other methods' average misses were: PBE0-D3(BJ) 2.2, r²SCAN-D4 2.6, CCSD(T) 2.1 (on 81). Between like-charged cases that differ only in the ion or the ligand, the 1548 changes were off by 55% of their measured mean size, and 90% of the 1221 of a power of ten or more had the right sign. Within one oxidation state, the 563 changes were off by 80% of their measured mean size, and 85% of the 362 of a power of ten or more had the right sign. The check of ωB97M-V, whose marks were 2 powers of ten, 50% and 85%, was missed. "], "members": [{"member": "n = 1", "note": "[Ge(C₆H₄O₂)(OH)₂(H₂O)] ⇌ [Ge(C₆H₄O₂)(OH)₃]⁻ + H⁺.", "ωB97M-V": 2.2, "PBE0-D3(BJ)": 2.3, "r²SCAN-D4": 1.2, "CCSD(T)": 3.0}, {"member": "n = 2", "note": "[Ge(C₆H₄O₂)₂(H₂O)₂] ⇌ [Ge(C₆H₄O₂)₂(OH)(H₂O)]⁻ + H⁺.", "ωB97M-V": 1.3, "PBE0-D3(BJ)": 1.1, "r²SCAN-D4": 0.3}], "agreement": {"margin": 0.5, "all methods": {"on_each_member's_sign": {"agree": 1, "disagree": 0, "too_close_to_tell": 1}, "on_each_pair's_order": {"agree": 1, "disagree": 0}}, "PBE0-D3(BJ) against ωB97M-V": {"on_each_member's_sign": {"agree": 2, "disagree": 0}, "on_each_pair's_order": {"agree": 1, "disagree": 0}, "mean_difference": -0.05, "mean_absolute_difference_as_percent_of_the_mean_size": 8.6, "mean_absolute_difference_in_changes_between_members_as_percent_of_their_mean_size": 33.3}, "r²SCAN-D4 against ωB97M-V": {"on_each_member's_sign": {"agree": 1, "disagree": 0, "too_close_to_tell": 1}, "on_each_pair's_order": {"agree": 1, "disagree": 0}, "mean_difference": -1.0, "mean_absolute_difference_as_percent_of_the_mean_size": 57.1, "mean_absolute_difference_in_changes_between_members_as_percent_of_their_mean_size": 0.0}}}, {"quantity": "pKa, with no outer waters", "methods_and_checks": ["Single points in def2-TZVPD and SMD water, with any CCSD(T) in a local approximation (DLPNO) and near its basis limit, on B3LYP-D4's structures and vibrations of the lowest forms that a learned potential proposed, at 25 °C. Each species' form was chosen by ωB97M-V, allowing for outer waters, and so needn't be its lowest without them, or in another method. Against 184 pKa values of complexes and oxoacids that were measured, or follow from measured constants, ωB97M-V's values with no outer waters were 3.7 powers of ten off on average (61% of their mean size), with a mean error of −1.6. The other methods' average misses were: PBE0-D3(BJ) 3.7, r²SCAN-D4 3.6, LC-ωPBE-D3(BJ) 3.8, CCSD(T) 4.3 (on 98). Between like-charged cases that differ only in the ion or the ligand, the 1583 changes were off by 91% of their measured mean size, and 87% of the 1256 of a power of ten or more had the right sign. Within one oxidation state, the 564 changes were off by 118% of their measured mean size, and 85% of the 363 of a power of ten or more had the right sign. The check of ωB97M-V, whose marks were 2 powers of ten, 50% and 85%, was missed. "], "members": [{"member": "n = 1", "note": "[Ge(C₆H₄O₂)(OH)₂(H₂O)] ⇌ [Ge(C₆H₄O₂)(OH)₃]⁻ + H⁺.", "ωB97M-V": -0.2, "PBE0-D3(BJ)": 2.1, "r²SCAN-D4": 0.7, "LC-ωPBE-D3(BJ)": 2.3, "CCSD(T)": 2.3}, {"member": "n = 2", "note": "[Ge(C₆H₄O₂)₂(H₂O)₂] ⇌ [Ge(C₆H₄O₂)₂(OH)(H₂O)]⁻ + H⁺.", "ωB97M-V": -2.8, "PBE0-D3(BJ)": -0.4, "r²SCAN-D4": -1.8, "LC-ωPBE-D3(BJ)": -0.1}], "agreement": {"margin": 0.5, "all methods": {"on_each_member's_sign": {"agree": 0, "disagree": 0, "too_close_to_tell": 2}, "on_each_pair's_order": {"agree": 1, "disagree": 0}}, "PBE0-D3(BJ) against ωB97M-V": {"on_each_member's_sign": {"agree": 0, "disagree": 0, "too_close_to_tell": 2}, "on_each_pair's_order": {"agree": 1, "disagree": 0}, "mean_difference": 2.35, "mean_absolute_difference_as_percent_of_the_mean_size": 156.7, "mean_absolute_difference_in_changes_between_members_as_percent_of_their_mean_size": 3.8}, "r²SCAN-D4 against ωB97M-V": {"on_each_member's_sign": {"agree": 1, "disagree": 0, "too_close_to_tell": 1}, "on_each_pair's_order": {"agree": 1, "disagree": 0}, "mean_difference": 0.95, "mean_absolute_difference_as_percent_of_the_mean_size": 63.3, "mean_absolute_difference_in_changes_between_members_as_percent_of_their_mean_size": 3.8}, "LC-ωPBE-D3(BJ) against ωB97M-V": {"on_each_member's_sign": {"agree": 0, "disagree": 0, "too_close_to_tell": 2}, "on_each_pair's_order": {"agree": 1, "disagree": 0}, "mean_difference": 2.6, "mean_absolute_difference_as_percent_of_the_mean_size": 173.3, "mean_absolute_difference_in_changes_between_members_as_percent_of_their_mean_size": 7.7}}}]}